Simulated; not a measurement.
{"guest": "Ir", "face": "Rh(100)", "about": "Ir in place of Rh, from the face inwards. That bears on whether it gathers at the face of a growing film of Rh, or is buried in it.", "method": "Plane-wave PAW DFT in VASP 6.6.1, with its usual datasets at 450 eV. rev-vdW-DF2 made the structures, from the proposals of the learned potential PET-MAD. RPBE, BEEF-vdW and r²SCAN+rVV10 are single points on those, with all lengths scaled to each one's own lattice. The face is an ideal one, in a small cell with no other defect, and energies are electronic unless they say otherwise. The slab is Rh48, 9.4 Å thick with its lowest 16 atoms held, in a cell of 0.58 nm² by 23 Å. Its k-mesh is 3×3 for structures and 5×5 for energies, which are extrapolated from a Gaussian smearing of 0.2 eV, and have a dipole correction. The slab's runs have no spin, and each state was tested for a magnet from one start in rev-vdW-DF2. Against rev-vdW-DF2's, lengths are +1.2% in RPBE, +1.2% in BEEF-vdW, -0.3% in r²SCAN+rVV10. The guest is counted from solid Ir, and the atom that it replaces from solid Rh.", "search": "One Rh atom was replaced in each of 3 of its planes. At each site, PET-MAD relaxed 32 starts up to 1.5 Å off the site, and DFT the lowest one or two that stayed within 2.4 Å of it and left the other atoms on theirs. Any structure in which whole planes of the film had slid was set aside, even if lower, since these values are for the unfaulted film. The guest may be lower between the atoms, on top of the face, or where a neighbour has filled the site, none of which is sought here, and nor is any barrier.", "known_errors": ["Our check against measurements, mostly quoted ones, had only lone atoms in pure metals, with no halogen and only two on a lattice site. It added the interstitials' zero-point energies. For the deepest H's energy against the enthalpy of solution in the bulk, in 14 cases (H), rev-vdW-DF2 was off by a mean 0.11 eV (24% of their mean size), and by 21% in the changes between them, which met our mark. The first figure is 42% in RPBE, 52% in BEEF-vdW and 23% in r²SCAN+rVV10. For the face's state against the deepest, beside the enthalpy of segregation, in 15 cases (C, S, Si and H), rev-vdW-DF2 was off by a mean 0.29 eV (23% of their mean size), and by 56% in the changes between them, which missed our mark. The first figure is 25% in RPBE, 25% in BEEF-vdW and 30% in r²SCAN+rVV10. Those on a lattice site were off by 0.70 eV (50%) and 0.75 eV (79%), against measurements that we had marked beforehand as weak.", "In random samples, the differences between a case's states and tops moved by a mean 0.01 eV (1% of their mean size) and at most 0.10 eV, in 174 cases, with two more k-points each way in rev-vdW-DF2. Lone atoms' formation energies then moved by a mean 0.01 eV (1% of their mean size) and at most 0.14 eV, in 171 cases. The Bader charges' grid wasn't tested.", "Our DFT code, a second code with its own datasets, differed on the energies between states and tops by a mean 0.02 eV (1% of their mean size) and at most 0.14 eV, in 122 cases, and in r²SCAN+rVV10 by a mean 0.02 eV (1% of their mean size) and at most 0.15 eV, in 122 cases. It didn't repeat the formation energies.", "On lattice sites, a larger slab moved those differences in rev-vdW-DF2 by a mean 0.11 eV (13% of their mean size) and at most 0.53 eV, in 18 cases, and the formation energies by a mean 0.09 eV (5% of their mean size) and at most 0.59 eV, in 20 cases.", "Between the atoms, a larger slab moved those differences in rev-vdW-DF2 by a mean 0.08 eV (4% of their mean size) and at most 0.37 eV, in 9 cases, and the formation energies by a mean 0.05 eV (4% of their mean size) and at most 0.20 eV, in 9 cases.", "With three times the starts, on the same potential, 1 of 119 states and 1 of 15 tops were new or over 0.05 eV lower."], "sites": [{"site_under_the_outermost_atoms_Å": 0.0, "the_guest_lies": "in the site", "formation_energy_eV": {"rev-vdW-DF2": 0.2, "RPBE": 0.21, "BEEF-vdW": 0.24, "r²SCAN+rVV10": 0.19, "range": "0.05 eV, 24% of their mean size", "signs": "agree"}, "energy_over_that_at_3.7_Å_eV": {"rev-vdW-DF2": 0.27, "RPBE": 0.26, "BEEF-vdW": 0.28, "r²SCAN+rVV10": 0.26, "range": "0.02 eV, 7% of their mean size", "signs": "agree"}, "in_rev-vdW-DF2": {"move_off_the_site_Å": 0.03, "height_over_the_clean_face's_outermost_atoms_Å": -0.03, "nearest_neighbours_Å": {"Rh": [2.63, 2.63, 2.63, 2.63, 2.66, 2.66, 2.66, 2.66]}, "bader_charge_e": -0.16, "largest_move_of_a_film_atom_Å": 0.03, "it_and_its_neighbours_Å": "Ir 0.00 0.00 -0.03; Rh 0.00 1.91 -1.84; Rh 1.91 0.00 -1.84; Rh 0.00 -1.91 -1.84; Rh -1.91 0.00 -1.84; Rh 1.88 -1.88 0.01; Rh 1.88 1.88 0.01; Rh -1.88 -1.88 0.01; Rh -1.88 1.88 0.01"}}, {"site_under_the_outermost_atoms_Å": 1.8, "the_guest_lies": "in the site", "formation_energy_eV": {"rev-vdW-DF2": -0.1, "RPBE": -0.1, "BEEF-vdW": -0.08, "r²SCAN+rVV10": -0.11, "range": "0.03 eV, of values near zero", "signs": "agree"}, "energy_over_that_at_3.7_Å_eV": {"rev-vdW-DF2": -0.03, "RPBE": -0.05, "BEEF-vdW": -0.03, "r²SCAN+rVV10": -0.04, "range": "0.02 eV, of values near zero", "signs": "too near zero to tell"}, "in_rev-vdW-DF2": {"move_off_the_site_Å": 0.02, "height_over_the_clean_face's_outermost_atoms_Å": -1.81, "nearest_neighbours_Å": {"Rh": [2.64, 2.64, 2.64, 2.64, 2.69, 2.69, 2.69, 2.69, 2.7, 2.7, 2.7, 2.7]}, "bader_charge_e": -0.06, "largest_move_of_a_film_atom_Å": 0.01, "it_and_its_neighbours_Å": "Ir 0.00 0.00 -1.81; Rh 1.91 0.00 0.01; Rh 0.00 -1.91 0.01; Rh -1.91 0.00 0.01; Rh 0.00 1.91 0.01; Rh 1.90 -1.90 -1.82; Rh -1.90 -1.90 -1.82; Rh 1.90 1.90 -1.82; Rh -1.90 1.90 -1.82; Rh 0.00 1.90 -3.73; Rh -1.90 0.00 -3.73; Rh 1.90 0.00 -3.73; Rh 0.00 -1.90 -3.73"}}, {"site_under_the_outermost_atoms_Å": 3.7, "the_guest_lies": "in the site", "formation_energy_eV": {"rev-vdW-DF2": -0.07, "RPBE": -0.06, "BEEF-vdW": -0.04, "r²SCAN+rVV10": -0.07, "range": "0.03 eV, of values near zero", "signs": "agree"}, "in_rev-vdW-DF2": {"move_off_the_site_Å": 0.0, "height_over_the_clean_face's_outermost_atoms_Å": -3.73, "nearest_neighbours_Å": {"Rh": [2.69, 2.69, 2.69, 2.69, 2.69, 2.69, 2.69, 2.69, 2.7, 2.7, 2.7, 2.7]}, "bader_charge_e": -0.12, "largest_move_of_a_film_atom_Å": 0.01, "it_and_its_neighbours_Å": "Ir 0.00 0.00 -3.73; Rh -1.90 1.90 -3.73; Rh -1.90 -1.90 -3.73; Rh 1.90 1.90 -3.73; Rh 1.90 -1.90 -3.73; Rh -1.90 0.00 -1.82; Rh 0.00 -1.90 -1.82; Rh 0.00 1.90 -1.82; Rh 1.90 0.00 -1.82; Rh 0.00 1.90 -5.65; Rh -1.90 0.00 -5.65; Rh 1.90 0.00 -5.65; Rh 0.00 -1.90 -5.65"}}], "run_times": ["rev-vdW-DF2 single points on a crystal at several volumes in VASP, 2 runs (1 atoms): 359 to 361 s each on 16 vCPUs (AMD EPYC).", "RPBE single points on a crystal at several volumes in VASP, 2 runs (1 atoms): 28 to 35 s each on 16 vCPUs (AMD EPYC, Intel Xeon).", "BEEF-vdW single points on a crystal at several volumes in VASP, 2 runs (1 atoms): 226 to 242 s each on 16 vCPUs (Intel Xeon).", "r²SCAN+rVV10 single points on a crystal at several volumes in VASP, 2 runs (1 atoms): 80 to 82 s each on 16 vCPUs (AMD EPYC).", "a search with the learned potential PET-MAD, 4 runs (48 atoms): 43 to 74 s each on 16 vCPUs (AMD EPYC).", "rev-vdW-DF2 relaxation of a slab in VASP, with the learned potential PET-MAD choosing the steps, 5 runs (48 atoms): 599 to 966 s each on 16 vCPUs (AMD EPYC, Intel Xeon).", "rev-vdW-DF2 single point on a slab in VASP, with Bader's charges by critic2, 4 runs (48 atoms): 827 to 1,003 s each on 16 vCPUs (AMD EPYC, Intel Xeon).", "RPBE, BEEF-vdW and r²SCAN+rVV10 single points on a slab in VASP, 4 runs (48 atoms): 4,555 to 10,218 s each on 16 vCPUs (AMD EPYC).", "rev-vdW-DF2 test for spin in VASP, 4 runs (48 atoms): 1,155 to 4,755 s each on 16 vCPUs (AMD EPYC, Intel Xeon)."]}